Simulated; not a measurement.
{"formula": "NaAcOBr2", "space_group": "P4/nmm", "property": "spin–orbit splittings at the band edges", "method": {"name": "r²SCAN with spin–orbit coupling", "program": "dft", "known_error": "In our tests on 11 semiconductors with no atom heavier than tellurium, r²SCAN's split-off energies were typically 5% under the measured ones (in Carrier and Wei, arXiv:cond-mat/0403409), while its gaps are usually too narrow, and its spin splittings have had only one test against measurement (Sakano et al., arXiv:1205.3005)."}, "notes": ["The bands, and so the gap, were made self-consistent with spin–orbit coupling, with no atom moved.", "The crystal has an inversion, which with time reversal keeps every level twofold, so no band's spins are split.", "The remaining notes are on the crystal's structure and ground state.", "The gap in r²SCAN+rVV10 is typically 20 to 30% too narrow, by our tests.", "With spin–orbit coupling a gap in r²SCAN+rVV10 is usually too narrow, so it needn't be nearer the real one than the gap without."], "caution": "Some of these results are doubtful; see the notes after them.", "structure": {"origin_choice": 2, "cell": {"a": 4.228, "c": 13.939}, "sites": [["Na", "2c", 0.25, 0.25, 0.4056], ["Ac", "2c", 0.25, 0.25, 0.9084], ["O", "2a", 0.75, 0.25, 0], ["Br", "2c", 0.25, 0.25, 0.1996], ["Br", "2c", 0.25, 0.25, 0.6131]], "relaxed_in": "r²SCAN+rVV10", "starting_structure": "a calculated one from the Alexandria database"}, "values": {"r²SCAN_gap_without_the_coupling_eV": 4.84, "r²SCAN_gap_with_the_coupling_eV": 4.69, "valence_top_at": "Γ", "conduction_bottom_at": "Γ", "valence_spin_splitting_meV": 0, "valence_spin_splitting_coefficient_α_eV_Å": 0, "conduction_spin_splitting_meV": 0, "conduction_spin_splitting_coefficient_α_eV_Å": 0}, "ground_state": {"method": "r²SCAN+rVV10", "program": "dft", "energy_above_hull_meV_per_atom": 26, "magnetic_order": "none"}, "notes_on_the_results": {"notes": ["Without the coupling, the valence edge at Γ has three levels within 62 meV. With it, the second pair of levels there lies 51 meV lower than the first, and the third 346 meV lower. The closest fit to one threefold level has a split-off energy of 316 meV. That doesn't count as a value, since without the coupling another level lies only 256 meV beyond them, and may be among those pairs.", "Without the coupling, the conduction edge isn't a threefold level that lies clear of the other bands, so it gets no split-off energy."]}, "run_times": {"this_property": ["r²SCAN single point, 2 runs (10 atoms): 6 s (36 k-points) and 10 s (243 k-points) on 4 vCPUs (AMD EPYC).", "r²SCAN single point with band energies, 2 runs (10 atoms, 36 k-points): 10 s (bands at 3 k-points) and 20 s (bands at 42 k-points) on 4 vCPUs (Intel Xeon).", "r²SCAN+SOC single point with band energies (10 atoms, 36 k-points, with a search for the band edges over many further k-points): 1.8 min on 16 vCPUs (Intel Xeon).", "Together these used 31 vCPU-minutes."]}}